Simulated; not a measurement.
{"formula": "AgAlO2", "space_group": "P6_3/mmc", "property": "point defect", "of": {"defect": "interstitial O"}, "method": {"name": "HSE06 supercell at one k-point, with the atoms held where r²SCAN left them after a search in PBEsol, and corrected for its size", "program": "VASP 6.6.1, with our DFT code for the band gap and the permittivities, and pydefect 0.10.1 for the correction", "known_error": "This sort of defect wasn't checked systematically, but donors' levels deeper than 0.1 eV were 0.3 eV from measured ones on average, and anion vacancies' 0.5 eV."}, "notes": ["Charges from +2 to −2 were calculated, in a supercell of 96 atoms whose images lie 10.0 Å apart. There, at one mean-value k-point, away from Γ, VASP relaxed 16 defect structures with PBEsol, and then, with r²SCAN, the best at each charge that the defect held. A relaxation stops, often at its first step in the second functional, once it is predicted to gain under 4 meV more in the first or 8 meV in the second, and that gain is counted. One that runs out of steps may have up to 50 meV left. The size correction (after Kumagai and Oba) uses a static permittivity of 8.1 to 11.0 by axis.", "VASP then ran HSE06 on six of the defect's structures and on the perfect cell, with the atoms held. Those are the states that were stable in r²SCAN or might become so, and the hybrid hasn't tested any other charge. The valence-band top is the perfect cell's highest level, moved by r²SCAN's step from its k-point to the true top, and the gap of 2.8 eV is HSE06's by our DFT code.", "Each charge's spin was chosen in PBEsol, at a k-point that splits degenerate levels, so a higher one may be the true one. Only its likeliest places were calculated, so a lower one may have been missed. Only the nearest neighbours are listed, so longer bonds may be left out.", "The remaining notes are on the crystal's structure and ground state.", "r²SCAN puts Cu's and Ag's filled d levels too high, so such a compound's gap is typically 0.8 to 1.5 eV too narrow, and can close."], "caution": "Some of these results are doubtful; see the notes after them.", "structure": {"cell": {"a": 2.88, "c": 12.26}, "sites": [["Ag", "2c", "1/3", "2/3", 0.25], ["Al", "2a", 0, 0, 0], ["O", "4f", "1/3", "2/3", 0.0779]], "relaxed_in": "r²SCAN", "starting_structure": "a measured one from the Crystallography Open Database"}, "values": {"host_band_gap_eV": 2.84, "stable_charges": [1, 0, -1, -2], "transition_levels": [{"charges": "+1/0", "above_valence_band_eV": 0.51, "below_conduction_band_eV": 2.33}, {"charges": "0/-1", "above_valence_band_eV": 1.78, "below_conduction_band_eV": 1.06}, {"charges": "-1/-2", "above_valence_band_eV": 2.12, "below_conduction_band_eV": 0.72}]}, "ground_state": {"method": "r²SCAN", "program": "our DFT code", "energy_above_hull_meV_per_atom": 0, "magnetic_order": "none"}, "notes_on_the_results": {"notes": ["As the Fermi level rises through the gap, the defect's charge goes from +1 to 0, then −1, then −2. (+1/0) lies 0.51 eV above the valence-band top and 2.33 eV below the conduction-band bottom. (0/−1) lies 1.78 eV above the valence-band top and 1.06 eV below the conduction-band bottom. (−1/−2) lies 2.12 eV above the valence-band top and 0.72 eV below the conduction-band bottom.", "Counting from the valence-band top, the study from r²SCAN's energies, in the same gap, has (+2/+1) at 0.49 eV; (+1/0) at 0.99 eV; (0/−1) at 2.09 eV; (−1/−2) at 2.35 eV.", "At a charge of −2, it has 1 Al at 1.79 Å and 3 Ag at 2.11 Å, and one Al atom has moved 0.8 Å towards it. At a charge of −1, with one unpaired electron and 47% of the atoms' spin on one O, it has 3 Ag at 2.04 to 2.19 Å, 1 Al at 2.04 Å and 2 O at 2.33 Å. At a charge of 0, with two unpaired electrons and 36% of the atoms' spin on one O, it has 3 Ag at 1.99 Å. At a charge of +1, with one unpaired electron and 62% of the atoms' spin on one O and three Ag, it has 3 Ag at 1.93 to 2.04 Å.", "HSE06 often makes so wide a gap too narrow, by a few tenths of an eV or, in the widest, by over 2 eV, so levels may lie further from one edge or both than is given, and one just inside the true gap may be missed."]}, "run_times": {"this_property": ["Our DFT code, r²SCAN single point (8 atoms, 128 k-points): 5 s on 4 vCPUs (AMD EPYC).", "Our DFT code, HSE06 single point with band energies (8 atoms, 128 k-points, bands at 2 k-points): 14 s on 16 vCPUs (AMD EPYC).", "Our DFT code, r²SCAN single point with band energies (8 atoms, 300 k-points, bands at 4 k-points): 5 s on 4 vCPUs (AMD EPYC).", "Our DFT code, r²SCAN DFPT Γ-point phonons, permittivity and Born charges with their ground state (8 atoms, 300 k-points, further k-points of its own for the field's response): 13 s on 16 vCPUs (AMD EPYC).", "pydefect, finite-size charge corrections, 28 runs: 2 to 4 s each on 4 vCPUs, summing to 78 s.", "Its runs, timed or not, include those on the perfect crystal, and the semilocal search for the defect's structures."]}}